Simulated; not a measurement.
{"reaction": "[WO₃(O₂)]²⁻ + H₂O₂ ⇌ [WO(O₂)₂(OH)₂]²⁻", "what": "Exchange of hydroxide, oxide or water for H₂O₂, to give W(VI) with 2 × peroxide, at a net charge of −2", "ligand": {"name": "peroxide", "as_a_neutral_molecule": "H₂O₂", "SMILES_without_its_movable_protons,_and_with_its_donors_numbered": "[O-:1][O-:2]"}, "about": "An equilibrium in water at 25 °C and infinite dilution, of the sort that decides what wet etches, cleans and polishes dissolve and keep in solution. A complex here has one central atom, and is given in its lowest form found, with whatever number of bound waters that has. Ions and ligands are crossed to fill series, so many of these species would really precipitate, polymerise or react further, or form too slowly to be seen, and none of that is considered.", "series": ["Exchange of hydroxide, oxide or water for H₂O₂, to give M(VI) with 2 × peroxide, at a net charge of −2", "Exchange of hydroxide, oxide or water for L, with a charge of 0, to give W(VI) with 2 × L, at a net charge of −2", "Exchange of hydroxide, oxide or water for H₂O₂, to give W(VI) with n × peroxide, at a net charge of −2", "Exchange of hydroxide, oxide or water for H₂O₂, to give W(VI) with 2 × peroxide, at a net charge of q"], "method": {"solvent": "There are two models of the water, both inside a continuum. The fuller one gives each solute 12 explicit outer waters, beyond any that are bound to its centre. The other has no outer waters. The continuum has no hydrogen bonds, and hydrates small or highly charged ions too weakly, so without outer waters a reaction that neutralises charge is often too favourable by many powers of ten.", "structures": "The learned potential OrbMol-v2, with a cheap continuum and corrections from DFT, searched the number of bound waters, the donors, the protons' places, the shape and the conformation. The lowest forms were then relaxed in B3LYP-D4 by PySCF, in C-PCM water with SMD's radii, with def2-SVP on H to F, def2-TZVP on heavier atoms (less the main groups' f functions), and diffuse functions on N, chalcogens and halogens. They were ranked by their free energy in ωB97M-V, the main method, less 8 kJ/mol for each bound water, which is our estimate of its gain from outer waters. The lowest was given outer waters, as were any close second and any likely form with one or two more bound waters, which may last only among outer ones. The lowest of those was then taken, by that method and the potential's vibrations, or by DFT's own where those were in doubt. It's used in every method. The model with no outer waters uses the form from which that cluster was begun, which needn't be its own lowest. Except under its clusters, a species is described below as it is with no outer waters.", "outer_waters": "The learned potential searched about 250 arrangements of the outer waters on that form, and B3LYP-D4 relaxed the whole of the likeliest cluster in which the solute keeps its protons and ligands. Its vibrations are from one-sided differences of DFT's forces, less the potential's estimate of their anharmonic error. A solute X has the chemical potential of X(H₂O)₁₂, less that of (H₂O)₁₂ at a twelfth of the liquid's concentration. One minimum so stands for the liquid's many arrangements. Bound waters may come off as it relaxes, which leaves more than 12 outer ones, and those further ones are subtracted at water's own chemical potential. The solute's conformation isn't searched again among the waters, so it may keep an inner hydrogen bond that they would really open. A free ligand, or an ion with only water's ligands, usually has the mean of two or three independent searches. Any CCSD(T) value with outer waters is ωB97M-V's, plus what CCSD(T) changes in the reaction without them, in which each proton is for this counted as H₃O⁺ less H₂O. There is none if a species has another form among the waters.", "free_energies": "All methods share the terms for nuclear motion: a rigid rotor with B3LYP-D4's unscaled harmonic vibrations, from differences of its forces, with Grimme's free-rotor entropy for modes under about 100 cm⁻¹. Small imaginary wavenumbers, which waters' nearly free turns often give, count as real. The terms include the spin's multiplicity and the symmetry number, which for a complex and its clusters is that of its donors on the nearest ideal polyhedron, halved if it's chiral and its ligand isn't. A linear complex has the whole molecule's, if that is larger. Other forms, conformers and orbital degeneracy aren't counted. Solutes are at 1 mol/L, and water is the pure liquid.", "stand_ins": "So it searched again, with a closed-shell element standing in for the centre, for the forms and outer waters of [WO₃(O₂)]²⁻, and for the forms and outer waters of [WO(O₂)₂(OH)₂]²⁻. DFT relaxed both results with the real element, and the second was taken if it was clearly lower or a new form.", "energies": "Final energies are single points by PySCF, in the def2-TZVPD basis with density fitting, in SMD's continuum of water at 25 °C, with SMD18's radii for Br and I and at least 2 Å for each metal. Elements past Kr have def2's scalar-relativistic core potentials, and there is no other relativity, no spin–orbit coupling and no counterpoise correction. The second continuum is C-PCM, with 1.2 times the van der Waals radii (1.32 Å for H, and at least 2.4 Å for metals) and no surface tensions. The values in a vacuum are on the same structures. There most ions with two or more negative charges don't bind their last electrons, which only the basis holds in. CCSD(T) is a composite estimate of its basis limit in a vacuum, with ωB97M-V's solvation energy added: Hartree–Fock in quadruple zeta, MP2's correlation extrapolated from triple and quadruple zeta (both by PySCF), and Psi4's DLPNO-CCSD(T) less its local MP2 in triple zeta, with its normal cut-offs, but for a tight one on pairs and looser ones on triples. The bases are jun-cc-pV(n+d)Z for H, B to F and Al to Cl, cc-pwCVnZ for the d block, and aug-cc-pwCVnZ less its highest diffuse shell for the heavier p block, with core potentials from Cu on. The d block's outer cores and the heavier p block's d shells are correlated, and other cores are frozen. On 14 small reactions of ours, the local approximation was 0.014 eV (0.6% of their mean size) from canonical CCSD(T) on average, and at most 0.04 eV (3%), and bound every complex a little too weakly. The local approximation can err more for a metal's oxo ions than for other species. On seven such reactions it was within 0.04 eV of canonical CCSD(T) for four, and off by 1.0, 2.2 and 2.3 powers of ten for the rest, the last being for HMnO₄'s pKa with no outer waters, which it puts at −2.0 against the canonical −4.3 (about 50% off). ", "water": "With outer waters, a water molecule's chemical potential is the step from (H₂O)₁₂ to (H₂O)₁₃, by the means of about 16 searches of each. Without them, it's that of one molecule in the continuum, at 55.34 mol/L.", "properties": "Charges, spins and Wiberg's bond orders are of ωB97M-V's orbitals in SMD, in intrinsic atomic orbitals that are built on the free atoms' Hartree–Fock orbitals. The frontier levels are that calculation's too, where the lowest empty one is often a diffuse state, and the dipole is about the centre of mass.", "tests": "Of 464 species that were searched again with twice the starts, 13 came out over 14 kJ/mol lower with outer waters, which is 2.5 powers of ten in a constant, and 13 as much higher. The largest fall was 25 kJ/mol. Of 925 searches of outer waters on ions that had several, 1 ended over 25 kJ/mol above their middle one, or the lower of two. Such a stray is left out, but wouldn't be noticed in a complex with a ligand, which nearly always has only one. In 189 reactions with no outer waters, ωB97M-V/def2-QZVPPD was 2.9 kJ/mol from the main method on average (4.2% of their free energies' mean size). In 189 reactions with no outer waters, ωB97M-V by Psi4 was 0.9 kJ/mol from the main method on average (1.3% of their free energies' mean size).", "runs": "The runs below include those on rival forms, whose warnings needn't apply to the forms that are used."}, "results": [{"model": "with 12 outer waters", "equation": "[WO₃(O₂)]²⁻ + H₂O₂ ⇌ [WO(O₂)₂(OH)₂]²⁻", "known_error": "We found too few measured constants of this sort to check it. As a rough guide, this is the check of our binding constants. Against 553 binding constants that were measured, or follow from measured constants, ωB97M-V's values with 12 outer waters were 2.5 powers of ten off on average (50% of their mean size), with a mean error of +1.8.", "scatter": "Independent searches of one solute's outer waters scatter by about 6 kJ/mol, which here is a standard deviation of about 1.5 in the value.", "log₁₀ K of exchange": {"ωB97M-V": 3.7, "PBE0-D3(BJ)": 1.4, "r²SCAN-D4": 4.3, "CCSD(T)": 2.8}, "agreement": "The 4 methods agree in sign, and span 2.9, or 78% of ωB97M-V's value. They share the structures and the model of the water, whose errors aren't in that spread."}, {"model": "with no outer waters", "equation": "[WO₃(O₂)]²⁻ + H₂O₂ ⇌ [WO(O₂)₂(OH)₂]²⁻", "known_error": "We found too few measured constants of this sort to check it. As a rough guide, this is the check of our binding constants. Against 553 binding constants that were measured, or follow from measured constants, ωB97M-V's values with no outer waters were 9.3 powers of ten off on average (185% of their mean size), with a mean error of +9.3.", "log₁₀ K of exchange": {"ωB97M-V": 2.9, "PBE0-D3(BJ)": 1.1, "r²SCAN-D4": 4.3, "LC-ωPBE-D3(BJ)": 2.2, "CCSD(T)": 2.1}, "agreement": "The 5 methods agree in sign, and span 3.2, or 110% of ωB97M-V's value. They share the structures and the model of the water, whose errors aren't in that spread.", "in_another_continuum": {"ωB97M-V in C-PCM": 5.2}}], "free_energy's_parts_kJ_per_mol": {"ωB97M-V energy in a vacuum": -119.8, "ωB97M-V SMD solvation": 60.4, "B3LYP-D4 nuclear motion, with spin and symmetry": 42.6, "total with no outer waters": -16.8, "ωB97M-V change to the model with outer waters": -4.2, "total with 12 outer waters": -21.0}, "species": [{"species": "[WO₃(O₂)]²⁻", "spin": "singlet", "coordination_number": 5, "shape": "irregular, and nearest to trigonal bipyramidal", "bonds_to_the_centre": [{"donor": "O of O₂", "B3LYP-D4_lengths_Å": [1.991, 2.038], "ωB97M-V_bond_orders": [0.58, 0.5]}, {"donor": "O", "B3LYP-D4_lengths_Å": [1.777, 1.778, 1.794], "ωB97M-V_bond_orders": [1.4, 1.4, 1.33]}], "ωB97M-V_charges_e": {"W": 2.02, "O₂": -1.19, "O, on average": -0.94}, "ωB97M-V_levels_eV": {"highest filled": -9.061, "lowest empty": 1.156}, "ωB97M-V_dipole_D": 0.53, "ωB97M-V_SMD_solvation_energy_kJ_per_mol": -905.8, "CCSD_T1_diagnostic": 0.0235, "B3LYP-D4_zero_point_energy_kJ_per_mol": 34.3, "symmetry_number": 1, "searched": {"relaxations by the learned potential": 792, "constitutions ranked by DFT": 98, "forms that DFT began to relax": 21}, "its_clusters_with_outer_waters": [{"hydrogen_bonds_given_to_the_outer_waters": 0, "hydrogen_bonds_taken_from_them": 9, "ωB97M-V_charge_on_them_e": -0.56, "B3LYP-D4_bonds_to_the_centre_Å": {"O of O₂": [1.982, 2.027], "O": [1.771, 1.784, 1.801]}, "ωB97M-V_chemical_potential_less_that_with_no_outer_waters_kJ_per_mol": -18.2}]}, {"species": "H₂O₂", "spin": "singlet", "the_ligands'_movable_protons_are_on": {"O": 2}, "most_positive_proton": {"on": "O", "ωB97M-V_charge_e": 0.427, "B3LYP-D4_bond_length_Å": 0.975}, "ωB97M-V_most_negative_donor's_charge_e": -0.43, "ωB97M-V_levels_eV": {"highest filled": -11.226, "lowest empty": 1.436}, "ωB97M-V_dipole_D": 2.77, "ωB97M-V_SMD_solvation_energy_kJ_per_mol": -37.8, "CCSD_T1_diagnostic": 0.012, "B3LYP-D4_zero_point_energy_kJ_per_mol": 68.7, "symmetry_number": 2, "searched": {"relaxations by the learned potential": 88, "constitutions ranked by DFT": 1, "forms that DFT began to relax": 1}, "its_clusters_with_outer_waters": [{"hydrogen_bonds_given_to_the_outer_waters": 2, "hydrogen_bonds_taken_from_them": 3, "ωB97M-V_charge_on_them_e": 0.06, "ωB97M-V_chemical_potential_less_that_with_no_outer_waters_kJ_per_mol": 17.4}, {"hydrogen_bonds_given_to_the_outer_waters": 2, "hydrogen_bonds_taken_from_them": 3, "ωB97M-V_charge_on_them_e": 0.05, "ωB97M-V_chemical_potential_less_that_with_no_outer_waters_kJ_per_mol": 14.0}, {"hydrogen_bonds_given_to_the_outer_waters": 2, "hydrogen_bonds_taken_from_them": 3, "ωB97M-V_charge_on_them_e": 0.04, "ωB97M-V_chemical_potential_less_that_with_no_outer_waters_kJ_per_mol": 11.1}]}, {"species": "[WO(O₂)₂(OH)₂]²⁻", "spin": "singlet", "coordination_number": 7, "shape": "distorted pentagonal bipyramidal", "opposite_each_other": ["O and OH", "O of O₂ and O of O₂"], "bonds_to_the_centre": [{"donor": "O of O₂", "B3LYP-D4_lengths_Å": [1.972, 1.975, 1.999, 2.009], "ωB97M-V_bond_orders": [0.66, 0.65, 0.61, 0.6]}, {"donor": "O", "B3LYP-D4_lengths_Å": [1.75], "ωB97M-V_bond_orders": [1.64]}, {"donor": "OH", "B3LYP-D4_lengths_Å": [2.011, 2.105], "ωB97M-V_bond_orders": [0.61, 0.46]}], "ωB97M-V_charges_e": {"W": 2.05, "O₂, on average": -1.05, "OH, on average": -0.6, "O": -0.76}, "most_positive_proton": {"on": "O", "ωB97M-V_charge_e": 0.383, "B3LYP-D4_bond_length_Å": 0.969}, "ωB97M-V_levels_eV": {"highest filled": -9.107, "lowest empty": 1.043}, "ωB97M-V_dipole_D": 2.43, "ωB97M-V_SMD_solvation_energy_kJ_per_mol": -883.2, "CCSD_T1_diagnostic": 0.0223, "B3LYP-D4_zero_point_energy_kJ_per_mol": 104.4, "symmetry_number": 1, "searched": {"relaxations by the learned potential": 1056, "constitutions ranked by DFT": 132, "forms that DFT began to relax": 29}, "other_forms": [{"form": "[WO₂(O₂)₂]²⁻", "spin": "singlet", "shape": "pentagonal pyramidal", "donors": {"O of O₂": 4, "O": 2}, "free_energy_above_it_with_no_outer_waters_kJ_per_mol": {"ωB97M-V": -5.8, "PBE0-D3(BJ)": -14.8, "r²SCAN-D4": -5.0, "LC-ωPBE-D3(BJ)": -8.6}}], "B3LYP-D4_harmonic_wavenumbers_cm⁻¹": "148 161 184 215 226 233 237 274 307 319 383 414 471 507 534 546 580 644 784 881 884 914 3798 3821", "B3LYP-D4_atoms_Å": "W 0.000 0.000 0.000; O 1.717 -0.841 -0.493; O 1.939 0.523 0.033; O -1.880 -0.397 -0.551; O -0.939 -1.486 -0.895; O 0.031 0.965 -1.871; O -0.544 1.830 0.632; O -0.089 -0.554 1.658; H 0.859 1.432 -2.048; H -0.610 2.432 -0.124", "forms_compared_with_outer_waters": {"about": "Each is from its own search, and as DFT left it. Their free energies are by ωB97M-V and the learned potential's vibrations, and are unsure by about 10 kJ/mol. ", "forms": [{"form": "[WO(O₂)₂(OH)₂]²⁻", "spin": "singlet", "shape": "pentagonal bipyramidal", "donors": {"O of O₂": 4, "OH": 2, "O": 1}, "free_energy_kJ_per_mol": 0}, {"form": "[WO₂(O₂)₂]²⁻", "spin": "singlet", "shape": "pentagonal pyramidal", "donors": {"O of O₂": 4, "O": 2}, "free_energy_kJ_per_mol": 38}]}, "its_clusters_with_outer_waters": [{"hydrogen_bonds_given_to_the_outer_waters": 1, "hydrogen_bonds_taken_from_them": 8, "ωB97M-V_charge_on_them_e": -0.53, "B3LYP-D4_bonds_to_the_centre_Å": {"O of O₂": [1.963, 1.983, 1.987, 2.013], "O": [1.736], "OH": [2.006, 2.153]}, "ωB97M-V_chemical_potential_less_that_with_no_outer_waters_kJ_per_mol": -8.3}], "the_first_cluster's_B3LYP-D4_atoms_Å": "W 0.000 0.000 0.000; O 1.202 -1.035 -1.191; O 1.562 0.391 -1.208; O -1.812 -0.373 0.725; O -1.147 -1.581 0.205; O -1.119 0.388 -1.798; O -0.293 1.961 0.307; O 0.930 -0.111 1.462; H -0.573 0.385 -2.598; H -0.870 2.393 -0.355; O -3.744 3.138 0.586; H -3.089 3.050 1.316; H -3.199 3.116 -0.232; O -1.504 -1.537 -5.066; H -2.085 -1.490 -4.271; H -0.599 -1.391 -4.709; O -1.753 2.654 2.494; H -1.137 2.382 1.766; H -1.345 3.439 2.888; O 1.886 3.509 0.825; H 1.733 4.356 0.379; H 1.078 2.968 0.627; O 4.207 2.713 -3.032; H 4.225 3.681 -3.057; H 4.084 2.484 -2.075; O -2.944 -1.382 -2.685; H -3.801 -0.904 -2.640; H -2.290 -0.747 -2.284; O 1.691 1.623 -3.677; H 1.553 1.245 -2.780; H 2.581 2.034 -3.607; O 3.747 1.891 -0.446; H 3.170 2.543 0.018; H 3.118 1.169 -0.661; O -4.435 0.479 0.261; H -4.267 1.442 0.410; H -3.542 0.076 0.328; O -2.230 2.747 -1.699; H -1.839 3.313 -2.380; H -1.862 1.820 -1.853; O 1.078 -1.150 -4.031; H 1.363 -0.219 -4.140; H 1.049 -1.260 -3.057; O -5.288 0.119 -2.289; H -5.029 0.267 -1.340; H -6.095 -0.415 -2.249"}], "run_times": ["a search by a learned potential (OrbMol-v2, with a cheap continuum), with single points by B3LYP-D4 in C-PCM water in PySCF, 4 runs (3 to 16 atoms): 18 to 197 s each on 8 vCPUs (AMD EPYC, Intel Xeon).", "relaxation of the likeliest forms by B3LYP-D4 in C-PCM water, in PySCF, 8 runs (10 to 15 atoms): 92 to 374 s each on 8 vCPUs (AMD EPYC).", "a search by a learned potential (OrbMol-v2, with a cheap continuum), with single points and forces by B3LYP-D4 in C-PCM water in PySCF, 4 runs (15 to 16 atoms): 156 to 647 s each on 8 vCPUs (AMD EPYC, Intel Xeon).", "a search by a learned potential (OrbMol-v2, with a cheap continuum and a closed-shell stand-in for the centre), with single points by B3LYP-D4 in C-PCM water in PySCF, 2 runs (15 to 16 atoms): 143 to 225 s each on 8 vCPUs (AMD EPYC, Intel Xeon).", "relaxation of the likeliest forms by B3LYP-D4 in C-PCM water, in PySCF, 4 runs (3 to 9 atoms): 17 to 294 s each on 4 vCPUs (AMD EPYC).", "a search by a learned potential (OrbMol-v2, with a cheap continuum and a closed-shell stand-in for the centre), with single points and forces by B3LYP-D4 in C-PCM water in PySCF, 4 runs (15 to 16 atoms): 173 to 524 s each on 8 vCPUs (AMD EPYC, Intel Xeon).", "vibrations by B3LYP-D4 in C-PCM water, in PySCF, 5 runs (3 to 10 atoms): 5 to 262 s each on 4 vCPUs (AMD EPYC).", "def2-TZVPD single points in PySCF, in four functionals in SMD water, and in ωB97M-V also in C-PCM and a vacuum, 17 runs (3 to 13 atoms): 11 to 375 s each on 4 vCPUs (AMD EPYC, Intel Xeon).", "a search for forms with more bound waters by a learned potential (OrbMol-v2, with a cheap continuum), with single points by B3LYP-D4 in C-PCM water in PySCF (12 atoms): 38 s on 8 vCPUs (AMD EPYC).", "a search of outer waters by a learned potential (OrbMol-v2, with a cheap continuum), 6 runs (40 to 46 atoms): 554 to 977 s each on 32 vCPUs (AMD EPYC).", "relaxation with outer waters by B3LYP-D4 in C-PCM water, in PySCF, 9 runs (40 to 46 atoms): 251 to 1,774 s each on 16 vCPUs (AMD EPYC, Intel Xeon).", "a search of outer waters by a learned potential (OrbMol-v2, with a cheap continuum), with a closed-shell stand-in for the centre, 3 runs (42 to 46 atoms): 738 to 1,277 s each on 32 vCPUs (AMD EPYC).", "vibrations with outer waters by B3LYP-D4 in C-PCM water, in PySCF, 6 runs (40 to 46 atoms): 796 to 1,803 s each on 32 vCPUs (AMD EPYC).", "def2-TZVPD single points in PySCF, in three functionals in SMD water, 3 runs (42 to 46 atoms): 794 to 1,062 s each on 16 vCPUs (AMD EPYC, Intel Xeon).", "def2-TZVPD single points in PySCF, in three functionals in SMD water, 3 runs (40 atoms): 822 to 1,223 s each on 8 vCPUs (AMD EPYC)."]}